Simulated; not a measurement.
{"formula": "CaAgSb", "space_group": "Pnma", "property": "relaxed structure and formation energy", "method": {"name": "r²SCAN", "program": "dft", "known_error": "On compounds other than oxides and halides in our tests, it missed measured formation enthalpies by 0.06 eV per atom and volumes by 1.6% on average."}, "notes": ["A learned potential took the relaxation's first steps, and DFT finished it. No distortion of lower symmetry was looked for, except any that an order of spins or orbitals brings, so the crystal may be unstable against one.", "The values with spin–orbit coupling rest on a further run, with no atom moved. All the others leave it out.", "The hull is built from a list of measured and predicted phases of these elements, in the same method. Most of those were relaxed by a learned potential and then loosely by DFT, which in a few left the potential's cell as it was.", "In our tests the cohesive energies of 22 transition metals missed by 0.4 eV per atom on average, and a compound carries its elements' errors in proportion.", "The formation energy is relative to fcc Ca, fcc Ag and rhombohedral Sb.", "A real form can lie above another if it is made at high pressure or temperature. DFT can also misrank two forms, as r²SCAN puts rutile above anatase, and hcp Co above bcc."], "caution": "Some of these results are doubtful; see the notes after them.", "structure": {"cell": {"a": 7.713, "b": 4.586, "c": 8.47}, "sites": [["Ca", "4c", 0.0222, 0.25, 0.1932], ["Ag", "4c", 0.1381, 0.25, 0.5634], ["Sb", "4c", 0.2566, 0.25, 0.8847]], "relaxed_in": "r²SCAN", "before_relaxation": {"source": "a measured one from the Crystallography Open Database", "space_group": "Pnma", "cell": {"a": 7.708, "b": 4.59, "c": 8.393}, "sites": [["Ca", "4c", 0.0173, 0.25, 0.1967], ["Ag", "4c", 0.144, 0.25, 0.5661], ["Sb", "4c", 0.2592, 0.25, 0.8887]]}}, "values": {"formation_energy_eV_per_atom": -0.801, "energy_above_hull_meV_per_atom": 7, "cohesive_energy_eV_per_atom": 3.3, "band_gap_eV": 0.18, "gap_is_direct": false, "least_direct_gap_eV": 0.57, "density_g_per_cm3": 5.98, "volume_Å3_per_atom": 24.97, "magnetic_order": "none", "formation_energy_with_spin_orbit_eV_per_atom": -0.8, "band_gap_with_spin_orbit_eV": 0.11, "least_direct_gap_with_spin_orbit_eV": 0.5, "dimensions_of_bonding": 3, "is_polar": false, "nearest_neighbours_Å": {"Ag–Sb": 2.87, "Ca–Sb": 3.18}, "neighbours": {"Ca": "5 Sb (1 at 3.18, 2 at 3.21 and 2 at 3.29 Å) and 6 Ag at 3.26 to 3.67 Å", "Ag": "4 Sb (3 at 2.87 and 1 at 2.98 Å), 6 Ca at 3.26 to 3.67 Å and 2 Ag at 3.31 Å", "Sb": "4 Ag (3 at 2.87 and 1 at 2.98 Å) and 5 Ca (1 at 3.18, 2 at 3.21 and 2 at 3.29 Å)"}, "shortest_distances_of_other_pairs_Å": {"Ca–Ca": 3.97}, "lowest_mixture_of_other_formulas": [{"formula": "CaSb", "space_group": "P-62m", "share_of_atoms": 0.667, "formation_energy_eV_per_atom": -1.098, "structure_is_by_analogy": true}, {"formula": "Ag", "share_of_atoms": 0.333}], "energy_above_that_mixture_meV_per_atom": -69}, "measured": ["Measured at an unlisted temperature: a = 7.708 Å, b = 4.590 Å and c = 8.393 Å (Merlo et al., Journal of the Less Common Metals, 1990; COD 1509165). The relaxed volume is 0.9% larger. In the measured cell, the relaxed fractional coordinates put every atom within 0.06 Å of its measured place.", "The measured hole mass is 0.5 mₑ, a density-of-states mass, assuming a single parabolic band, at 323 K, from Seebeck and Hall measurements, on a polycrystal (Shawon et al., Chemistry of Materials, 2024).", "Measured: volume 24.75 Å³/atom (diffraction)."], "notes_on_the_results": {"notes": ["With a gap as narrow as this crystal's, r²SCAN can put the wrong valley lowest, as it does in Ge.", "The crystal lies 7 meV per atom above another structure of this formula, one built by analogy with a form of CaAgAs, in space group P-62m. That structure has a formation energy of −0.808 eV per atom and 24.8 Å³ per atom, and is listed with 9 atoms in its primitive cell. On its own mesh of k-points, that structure's gap is 0.2 eV in r²SCAN (a full calculation, which looks between those k-points, may find it up to 1 eV narrower, or closed).", "The relaxed crystal is itself among the listed phases, one from the Materials Project, and the Materials Project or the COD lists a sample in its space group.", "No moments survive from a start with parallel spins.", "The band gap is indirect, from Γ to the zone-boundary point k = (0, 0.5, 0.5). The least direct gap lies at a point near k = (0, 0, 0.06). Here k is in the reciprocal axes of the conventional cell.", "In r²SCAN, a gap as narrow as this crystal's is often half the real one, or less."]}, "run_times": {"relaxation_and_ground_state": ["r²SCAN single point, 6 runs (12 atoms): from 7 s (54 k-points) to 43 s (192 k-points) on 4 vCPUs (AMD EPYC), summing to 1.7 min.", "r²SCAN relaxation (12 atoms, 60 k-points, 8 steps): 49 s on 4 vCPUs (AMD EPYC).", "r²SCAN single point with band energies (12 atoms, 90 k-points, bands at 112 k-points): 9 s on 16 vCPUs (AMD EPYC).", "r²SCAN single point with band energies, 3 runs (12 atoms, 90 k-points): from 11 s to 28 s (both of those: bands at 7 k-points) on 4 vCPUs (AMD EPYC), summing to 51 s.", "r²SCAN+SOC single point with band energies (12 atoms, 54 k-points, bands at 15 k-points): 64 s on 16 vCPUs (AMD EPYC).", "Together these used 33 vCPU-minutes."]}}